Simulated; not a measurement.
{"formula": "Ba2ZrS4", "space_group": "I4/mmm", "property": "relaxed structure and ground state", "method": {"name": "r²SCAN+D3", "program": "dft", "in_general": "The crystal is relaxed with density functional theory in a plane-wave PAW code, using r²SCAN+D3, with spin. That is r²SCAN, a meta-GGA functional, with the D3(BJ) correction for dispersion forces. DFT starts from a learned potential's guess (PET-MAD or PET-OMat) where that lies near the starting structure, and from the starting structure too where the guess goes far. A few collinear magnetic orders are tried wherever a moment survives, and the relaxation keeps the starting symmetry unless such an order lowers it. All this is at 0 K, for perfectly ordered crystals, without zero-point energy, spin–orbit coupling or a Hubbard U. D3 adds an attraction between pairs of atoms, whose strength goes by their elements and their numbers of neighbours. It is used with Becke–Johnson damping and without its three-body term. D4 has one, but its pair terms differ too, since they depend on charges and have other fitted numbers. In the binding between layers, chains or molecules, that difference outweighed the triples in about half of 38 crystals that we compared. For some elements the pairs' strength can change abruptly with the number of neighbours, which put steps of up to 75 meV per atom in the energies of their measured crystals as we scaled the cells. Such steps turned up with Cr, Mn, Fe, Co, Ni, Ge, Mo, Tc, Ru, Pd, In, Sn, W, Re, Tl and Pb, though seldom with some of them."}, "structure": {"cell": {"a": 4.958, "c": 15.75}, "sites": [["Ba", "4e", 0, 0, 0.3581], ["Zr", "2a", 0, 0, 0], ["S", "4c", 0, 0.5, 0], ["S", "4e", 0, 0, 0.1636]], "relaxed_in": "r²SCAN+D3", "starting_structure": "a calculated one from the Materials Project", "before_relaxation": {"space_group": "I4/mmm", "cell": {"a": 4.989, "c": 15.881}, "sites": [["Ba", "4e", 0, 0, 0.3582], ["Zr", "2a", 0, 0, 0], ["S", "4c", 0, 0.5, 0], ["S", "4e", 0, 0, 0.1627]]}}, "values": {"volume_Å3_per_atom": 27.65, "density_g_per_cm3": 4.24, "formation_energy_eV_per_atom": -2.252, "band_gap_eV": 0.91, "least_direct_gap_eV": 1.05, "magnetic_order": "none"}, "notes_on_the_results": {"notes": ["Relaxed Ba₂ZrS₄: space group I4/mmm, 7 atoms in the primitive cell, 27.65 Å³ per atom, 4.24 g/cm³", "Neighbours: Ba has 9 S (1 at 3.06, 4 at 3.34 and 4 at 3.52 Å). Zr has 6 S (4 at 2.48 and 2 at 2.58 Å) [ZrS₆ octahedron]. S1 has 2 Zr at 2.48 Å (180° apart) and 4 Ba at 3.34 Å. S2 has 1 Zr at 2.58 Å and 5 Ba (1 at 3.06 and 4 at 3.52 Å).", "Formation energy: −2.252 eV per atom, from bcc Ba (space group Im-3m), ω-Zr (space group P6/mmm; r²SCAN+D3 puts this form 16 meV per atom lower than hcp Zr) and orthorhombic S₈ (space group Fddd).", "Magnetism: no moments survive from a start with parallel spins.", "Band gap (r²SCAN+D3): 0.91 eV, indirect, from the zone-boundary point k = (0.5, 0.5, 0) to Γ. The least direct gap is 1.05 eV, at Γ. Here k is in the reciprocal axes of the conventional cell."]}, "run_times": {"this_calculation": ["r²SCAN+D3 single point, 3 runs (7 atoms): from 8 s (75 k-points, spin-polarised) to 9 s (243 k-points) on 4 vCPUs, summing to 25 s.", "r²SCAN+D3 relaxation (7 atoms, 100 k-points, 5 steps): 11 s on 4 vCPUs (AMD EPYC).", "r²SCAN+D3 single point with band energies, 2 runs (7 atoms, 147 k-points): 7 s (bands at 7 k-points) and 9 s (bands at 66 k-points) on 4 vCPUs.", "s-dftd3, D3 dispersion energies at several volumes (7 atoms): 1 s on 4 vCPUs (AMD EPYC).", "Together these used 3.5 vCPU-minutes."]}}